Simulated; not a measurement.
{"material": "amorphous SiO₂/largely crystalline HfO₂ with an oxide layer of 75% Ga and 25% Ba", "family": "dipole layers between amorphous silica and largely crystalline hafnia", "design": {"dopant": "Ga", "codopant": "Ba", "share": 25}, "added_cations_1e14_per_cm2": {"Ba": 1.81, "Ga": 5.44}, "method": "Learned potentials made this structure. NEP89 quenched the two films, and PET-MAD relaxed them, and then, with every mass set to 25 u, melted the middle of the stack at 5000 K, held it at 3200 K for 4.5 ps, cooled it to 1400 K in 9 ps and then to 100 K, and relaxed it. r²SCAN at 500 eV (PAW, Γ point, dipole correction) then relaxed it for up to 12 steps, towards 0.12 eV/Å. Atoms tagged 0 stayed where the potentials put them, and those tagged 2 moved as one body. The undoped stacks' and crystalline oxides' values were calculated beforehand in the DFT code, with the same PAW files. A threshold shift is the vacuum step of a blank, which is the same stack with a layer of HfO₂, less this stack's.", "check_against_measurements": "This method missed its check: for six elements, differences between mean shifts were 0.32 V off, where 0.25 was allowed and predicting no change gives 0.44. That supports a large change's direction, and not its size. The other quantities are unchecked. No measured shift was compared for Ba. No measured shift was compared for Ga.", "limits": "There is no silicon channel, gate metal or fixed charge, and the layer was put at the interface by hand. The potentials have no explicit long-range electrostatics. PET-MAD's energies favour large dipoles more than r²SCAN's do, so it probably exaggerates differences between layers. The slab's free faces can set its gap. The melt's height is fixed by an assumed volume for each oxide, which the added thickness mostly repeats.", "note": "This is one small glass. Its step scatters from glass to glass by 0.6 to 1.2 V, depending on the layer, so only the mean of many is a prediction. A state's shares are as the DFT code divides it among the atoms, and another division would give other shares.", "zero_of_the_shifts": "The blank only adds HfO₂ to HfO₂, which should shift nothing, yet its vacuum step lies 0.26 ± 0.05 V from that of the stack with no layer, for an unknown cause. So the zero of these shifts is unsure by about that much, and those from the blank were mostly more negative than the measured ones.", "threshold_shift_of_all_cells_V": {"mean": -0.39, "standard_error": 0.079, "cells": 128, "mean_from_the_stack_with_no_layer": -0.126}, "r2SCAN": {"vacuum_step_hafnia_less_silica_eV": -1.84, "slab_gap_eV": 3.469, "highest_filled_state_shares": {"O": 0.93, "Si": 0.05, "Hf": 0.0, "Ba": 0.02, "Ga": 0.0}, "lowest_empty_state_shares": {"O": 0.4, "Si": 0.0, "Hf": 0.6, "Ba": 0.0, "Ga": 0.0}, "threshold_shift_V": 0.871, "largest_force_left_eV_per_angstrom": 0.476, "dopants": {"Ba": {"effective_coordination_number": 5.33, "oxygen_bond_angstrom": 2.792, "share_of_its_oxygens_on_Si": 0.5, "share_of_its_oxygens_on_Hf": 0.5}, "Ga": {"effective_coordination_number": 4.37, "oxygen_bond_angstrom": 1.893, "share_of_its_oxygens_on_Si": 0.24, "share_of_its_oxygens_on_Hf": 0.71}}, "Si_O_Si_bridges": 44, "oxygens_on_one_Si": 8, "O_O_bonds": 0}, "structure_from_the_learned_potentials": {"cell_angstrom": [10.5, 10.5, 29.0], "elements": "O O O Si O O Si O O Si Si Si O O Si Si O Si O Si O Si Si Si O O Si O Si O O O Si Si O O Si O O Si O O Si O O O O O O O O O O Si O Si Si O O Si O O O O O O O O Si O O O O Hf Hf O O O O O O O O Hf Hf O O Hf O O O Hf O O O O Hf Hf O O O O Hf O Hf O O O Hf O Hf Hf O O O O O Hf Hf Hf O O O Hf Hf O O Hf O Hf O O O Hf O Hf O O O O Hf O Hf O Ba Ga Ga O O Ga O O O O O Ga Ga O Ga Ba O O O", "tags": "0110111100111100010000100000110111010111101111010000110011100111100010102121122122212112121111111122221112222122121112211221221112222211211222111111111111111111111", "positions_angstrom": [[9.99, 1.163, 5.426], [6.84, 0.783, 11.189], [5.525, 8.867, 16.193], [6.334, 0.602, 7.216], [10.25, 8.01, 9.344], [7.632, 5.198, 12.373], [8.378, 3.94, 11.676], [0.419, 9.246, 11.455], [8.33, 4.993, 7.919], [7.31, 4.896, 9.183], [0.121, 1.578, 9.25], [3.644, 7.681, 9.437], [8.39, 9.416, 10.455], [1.014, 2.632, 10.121], [10.016, 8.405, 7.807], [2.273, 7.023, 7.036], [2.165, 5.665, 6.138], [7.619, 6.596, 11.554], [5.89, 4.426, 8.503], [10.462, 2.546, 6.216], [2.137, 4.033, 8.208], [7.879, 7.685, 5.993], [4.279, 3.692, 11.885], [8.198, 4.75, 6.302], [9.816, 9.944, 7.306], [5.176, 10.099, 6.664], [4.969, 8.501, 6.886], [7.59, 0.715, 6.198], [6.708, 1.858, 12.396], [7.276, 6.284, 9.986], [8.616, 7.689, 7.431], [5.748, 3.029, 11.858], [0.768, 4.88, 12.154], [9.668, 8.494, 10.759], [2.608, 6.528, 8.561], [7.788, 3.729, 10.181], [9.007, 10.452, 5.981], [0.888, 6.309, 12.871], [3.655, 3.48, 10.378], [7.808, 0.326, 9.969], [4.782, 7.386, 13.974], [3.49, 7.952, 6.442], [4.894, 6.831, 12.358], [9.047, 7.331, 11.691], [9.108, 1.322, 9.83], [6.271, 1.386, 13.872], [8.546, 9.016, 5.229], [9.873, 4.428, 11.486], [6.987, 0.029, 8.581], [0.841, 7.789, 7.086], [8.214, 6.169, 5.459], [1.482, 3.083, 5.855], [4.123, 7.265, 10.955], [5.871, 7.536, 15.288], [6.249, 7.796, 6.148], [5.566, 3.624, 7.104], [2.15, 3.786, 9.818], [6.384, 7.428, 12.121], [0.951, 0.206, 9.355], [2.477, 4.132, 6.623], [10.492, 2.224, 7.798], [8.23, 2.55, 12.501], [2.658, 8.92, 9.741], [5.454, 6.278, 16.317], [3.387, 2.953, 12.98], [5.664, 2.043, 7.416], [4.088, 3.887, 6.476], [4.992, 8.235, 8.475], [1.72, 9.937, 10.593], [6.736, 4.058, 6.055], [1.73, 4.978, 10.844], [9.41, 3.754, 5.872], [3.573, 0.425, 21.757], [9.079, 0.283, 19.738], [2.16, 5.682, 22.242], [7.865, 4.441, 17.924], [2.834, 9.132, 19.96], [8.781, 2.184, 23.721], [8.783, 9.179, 23.722], [2.318, 5.669, 20.092], [1.045, 0.433, 21.956], [6.296, 3.934, 21.957], [0.724, 9.183, 23.768], [6.342, 5.873, 18.56], [10.077, 0.432, 23.349], [2.854, 6.715, 17.804], [7.796, 7.626, 17.896], [2.162, 9.182, 22.242], [10.417, 4.131, 17.826], [8.782, 5.684, 23.724], [10.144, 5.637, 19.892], [9.032, 3.882, 19.542], [7.62, 2.204, 19.958], [7.774, 0.097, 18.151], [7.637, 5.719, 20.091], [2.206, 0.73, 17.978], [3.68, 7.278, 19.688], [8.809, 4.077, 16.174], [8.825, 7.427, 21.764], [3.531, 9.18, 23.715], [8.825, 0.428, 21.765], [0.723, 2.183, 23.769], [3.862, 5.068, 16.571], [4.905, 5.624, 20.058], [1.042, 5.706, 18.434], [6.297, 0.435, 21.956], [3.572, 3.929, 21.758], [1.044, 3.932, 21.954], [4.825, 7.432, 23.343], [5.064, 4.352, 18.021], [7.413, 9.183, 22.249], [2.16, 2.183, 22.241], [7.712, 9.118, 20.189], [5.971, 2.182, 23.77], [4.856, 2.203, 19.528], [9.731, 5.716, 15.506], [10.104, 1.995, 19.155], [4.824, 0.431, 23.342], [10.077, 3.932, 23.348], [1.073, 2.342, 17.496], [2.414, 2.284, 20.152], [1.046, 7.432, 21.955], [6.298, 7.434, 21.958], [3.777, 3.888, 19.65], [4.825, 3.932, 23.343], [5.972, 5.682, 23.771], [10.355, 7.228, 17.865], [9.165, 7.81, 16.12], [4.305, 3.486, 15.448], [7.412, 2.183, 22.248], [3.53, 2.18, 23.712], [3.532, 5.684, 23.713], [0.725, 5.681, 23.768], [10.077, 7.431, 23.348], [7.462, 7.434, 15.054], [9.089, 7.575, 19.614], [3.574, 7.428, 21.757], [5.194, 10.44, 18.604], [10.235, 9.234, 19.626], [8.822, 3.931, 21.765], [7.412, 5.683, 22.25], [5.971, 9.184, 23.77], [3.46, 0.578, 19.573], [9.547, 2.147, 16.358], [2.606, 9.089, 16.491], [8.261, 0.796, 16.446], [2.479, 3.5, 14.453], [0.588, 7.988, 15.314], [2.257, 5.264, 15.3], [6.354, 9.083, 17.948], [0.942, 3.758, 13.334], [9.006, 9.771, 15.861], [4.562, 5.247, 12.389], [2.354, 0.342, 11.706], [1.67, 2.273, 15.606], [0.82, 6.295, 14.654], [5.942, 2.654, 15.183], [2.461, 3.973, 17.942], [6.332, 1.519, 18.615], [0.587, 1.145, 13.158], [6.625, 1.76, 16.721], [5.387, 7.708, 18.779], [7.286, 3.878, 15.066]]}, "structure_after_r2SCAN": {"cell_angstrom": [10.5, 10.5, 29.0], "elements": "O O O Si O O Si O O Si Si Si O O Si Si O Si O Si O Si Si Si O O Si O Si O O O Si Si O O Si O O Si O O Si O O O O O O O O O O Si O Si Si O O Si O O O O O O O O Si O O O O Hf Hf O O O O O O O O Hf Hf O O Hf O O O Hf O O O O Hf Hf O O O O Hf O Hf O O O Hf O Hf Hf O O O O O Hf Hf Hf O O O Hf Hf O O Hf O Hf O O O Hf O Hf O O O O Hf O Hf O Ba Ga Ga O O Ga O O O O O Ga Ga O Ga Ba O O O", "tags": "0110111100111100010000100000110111010111101111010000110011100111100010102121122122212112121111111122221112222122121112211221221112222211211222111111111111111111111", "positions_angstrom": [[9.99, 1.163, 5.426], [6.892, 0.805, 11.158], [5.482, 8.982, 15.806], [6.334, 0.602, 7.216], [10.24, 7.972, 9.34], [7.764, 5.189, 12.346], [8.442, 3.963, 11.544], [0.392, 9.216, 11.462], [8.33, 4.993, 7.919], [7.31, 4.896, 9.183], [0.164, 1.551, 9.238], [3.622, 7.687, 9.394], [8.415, 9.429, 10.411], [1.115, 2.549, 10.102], [10.016, 8.405, 7.807], [2.273, 7.023, 7.036], [2.165, 5.665, 6.138], [7.632, 6.591, 11.551], [5.89, 4.426, 8.503], [10.462, 2.546, 6.216], [2.137, 4.033, 8.208], [7.879, 7.685, 5.993], [4.242, 3.603, 11.816], [8.198, 4.75, 6.302], [9.816, 9.944, 7.306], [5.176, 10.099, 6.664], [4.969, 8.501, 6.886], [7.59, 0.715, 6.198], [6.833, 1.84, 12.382], [7.36, 6.28, 9.975], [8.616, 7.689, 7.431], [5.656, 2.88, 12.137], [0.7, 4.878, 11.892], [9.662, 8.478, 10.746], [2.608, 6.528, 8.561], [7.626, 3.674, 10.182], [9.007, 10.452, 5.981], [0.84, 6.352, 12.498], [3.797, 3.352, 10.249], [7.848, 0.335, 9.928], [4.606, 7.389, 13.758], [3.49, 7.952, 6.442], [4.837, 6.746, 12.214], [8.997, 7.405, 11.742], [9.14, 1.343, 9.821], [6.588, 1.328, 13.904], [8.546, 9.016, 5.229], [9.862, 4.498, 11.04], [6.987, 0.029, 8.581], [0.841, 7.789, 7.086], [8.214, 6.169, 5.459], [1.482, 3.083, 5.855], [4.072, 7.164, 10.857], [5.81, 7.63, 14.957], [6.249, 7.796, 6.148], [5.566, 3.624, 7.104], [2.258, 3.677, 9.775], [6.324, 7.348, 12.029], [0.953, 0.159, 9.388], [2.477, 4.132, 6.623], [10.492, 2.224, 7.798], [8.324, 2.587, 12.407], [2.67, 8.929, 9.797], [5.43, 6.371, 15.977], [3.096, 2.979, 12.714], [5.664, 2.043, 7.416], [4.088, 3.887, 6.476], [4.992, 8.235, 8.475], [1.711, 9.919, 10.667], [6.736, 4.058, 6.055], [1.871, 4.879, 10.773], [9.41, 3.754, 5.872], [3.425, 0.493, 21.2], [8.912, 0.362, 19.152], [2.012, 5.749, 21.685], [7.768, 4.516, 17.428], [2.674, 9.196, 19.478], [8.633, 2.251, 23.164], [8.635, 9.247, 23.166], [2.179, 5.767, 19.534], [0.897, 0.5, 21.4], [6.148, 4.001, 21.4], [0.575, 9.25, 23.212], [6.228, 5.952, 18.048], [9.929, 0.499, 22.792], [2.757, 6.836, 17.249], [7.712, 7.663, 17.391], [2.013, 9.249, 21.685], [10.324, 4.157, 17.299], [8.634, 5.751, 23.167], [10.041, 5.707, 19.337], [8.924, 3.98, 18.988], [7.505, 2.25, 19.444], [7.667, 0.145, 17.536], [7.535, 5.787, 19.572], [2.214, 0.674, 17.429], [3.54, 7.378, 19.127], [8.68, 4.156, 15.64], [8.676, 7.494, 21.207], [3.383, 9.247, 23.158], [8.677, 0.495, 21.209], [0.575, 2.25, 23.213], [3.762, 5.211, 16.09], [4.774, 5.718, 19.538], [0.922, 5.802, 17.842], [6.149, 0.502, 21.399], [3.424, 3.997, 21.202], [0.896, 3.999, 21.397], [4.676, 7.499, 22.786], [4.972, 4.41, 17.518], [7.265, 9.251, 21.692], [2.011, 2.251, 21.684], [7.52, 9.188, 19.598], [5.823, 2.25, 23.213], [4.713, 2.28, 19.136], [9.595, 5.868, 15.057], [9.99, 2.041, 18.622], [4.676, 0.499, 22.785], [9.929, 3.999, 22.791], [1.166, 2.406, 17.333], [2.203, 2.357, 19.478], [0.898, 7.499, 21.399], [6.15, 7.501, 21.401], [3.697, 3.991, 19.128], [4.676, 3.999, 22.786], [5.823, 5.749, 23.214], [10.258, 7.348, 17.37], [9.067, 7.965, 15.622], [4.09, 3.555, 15.048], [7.263, 2.251, 21.691], [3.382, 2.248, 23.155], [3.384, 5.751, 23.156], [0.576, 5.748, 23.211], [9.929, 7.499, 22.791], [7.362, 7.518, 14.59], [8.997, 7.628, 19.077], [3.426, 7.495, 21.2], [5.119, 10.495, 18.242], [10.071, 9.32, 19.148], [8.674, 3.998, 21.209], [7.264, 5.75, 21.693], [5.823, 9.252, 23.213], [3.366, 0.59, 19.056], [9.134, 2.231, 15.592], [2.742, 9.294, 15.647], [7.88, 0.878, 15.7], [2.198, 3.521, 14.186], [0.509, 8.152, 14.86], [2.068, 5.336, 14.957], [6.359, 9.177, 17.638], [0.628, 3.806, 13.13], [8.827, 9.887, 15.211], [4.594, 5.151, 12.276], [2.278, 0.257, 11.869], [1.467, 2.298, 15.369], [0.698, 6.432, 14.266], [5.762, 2.817, 14.914], [2.407, 4.102, 17.462], [6.174, 1.615, 18.191], [0.171, 1.08, 13.174], [6.314, 1.86, 16.38], [5.292, 7.803, 18.329], [6.981, 4.124, 14.756]]}, "run_times": ["melt and quench of 2 cells with the learned potential PET-MAD, 64 runs (163 atoms): 2,168 to 7,586 s each on 4 vCPUs (AMD EPYC, Intel Xeon).", "r²SCAN relaxation, 128 runs (163 atoms): 116 to 710 s each on 16 vCPUs (AMD EPYC, Intel Xeon).", "HSE06 single point, 4 runs (163 atoms): 454 to 679 s each on 16 vCPUs (AMD EPYC)."]}